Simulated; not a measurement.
{"property": "capture of carriers at a defect's level", "host": "4H-SiC", "formula": "SiC", "space_group": "P6_3mc", "defect": "an interstitial F next to an interstitial F", "symbol": "F_i–F_i", "level": "(+1/0)", "method": "Every value is calculated by DFT, and not measured, in our plane-wave PAW DFT code. Each is under its method's name: the screened hybrid HSE06; DD-r²SCAN, which is r²SCAN with a share of 1/ε∞ = 0.151 of unscreened exact exchange; the middle-range hybrid HISS; or plain r²SCAN, whose gap is too narrow. The cell has 160 sites, on r²SCAN's lattice, with a shifted 2×2×2 k-mesh and smooth cutoffs centred on 510 eV (HSE06 and HISS) and 570 eV (DD-r²SCAN and r²SCAN). Each charge's start came from a search of many sites, shapes and spins in r²SCAN and HSE06, on an earlier build. HSE06 relaxed those starts. To find two states that a downhill path joins, one charge's structure is then given the other charge and relaxed. Each method relaxed both states at those spins, and followed each along the line through the minima, with closed shells kept unpolarised. Lower electronic states were searched for at both minima's structures, and not at the other points. The points take a looser SCF tolerance than the default, which moved a test's energy by under 0.2 meV. Where the carrier leaves its orbital on the defect, the difference of the two curves is extended as a straight line. Levels have Kumagai and Oba's correction (Phys. Rev. B 89, 195205), and count from that method's own band edges. The ions beyond the cell are added, as a second vibration that a point charge displaces, to the relaxation energies, Huang–Rhys factors, light, barriers and cross-sections. Cross-sections follow Alkauskas, Yan and Van de Walle (Phys. Rev. B 90, 075202), on each method's anharmonic curves. All take HSE06's electron–phonon coupling with the bands within 26 meV of the edge, uncorrected for the cell's charge, and a point charge's Sommerfeld factor at HSE06's harmonic mean mass. That analysis is by our own code. There is no spin–orbit coupling, dispersion term, vibrational entropy or narrowing of the gap by vibrations.", "lab_check": {"result": "This kind missed most of the marks that were set before it was compared with measurements. Only its levels passed. The figures are HSE06's, mostly for Si, Ge and GaN, and no gate oxide or silicon nitride was checked.", "levels": "Passed in HSE06 and DD-r²SCAN, and missed in the other two. 55 of 57 were found, and missed by 0.13 eV on average (10% of the gap), and by up to 0.67. DD-r²SCAN's missed by 0.13, HISS's by 0.18 and r²SCAN's by 0.28. Differences within a host missed by 0.14 eV, which is 90% of their mean size, though those over 0.2 eV had the right sign in 93% of pairs. The only three in oxides (Ga₂O₃ and ZnO) were all about 0.4 eV too shallow (34 to 71% of their depth). HSE06's gaps of GaN and AlN are 8% too narrow, and the other hybrids' 5 to 16% too wide. Oxides' gaps may be further off.", "relaxation_energies": "Missed. 20 were too large by 0.17 eV on average (53% of the measured mean), as an offset and not a factor, and the other hybrids' were larger still. In GaN about 0.07 eV of that comes from how the measured ones are defined. Changes within a host were good to 28%, and those over 0.1 eV had the right sign in 96% of pairs. Ten phonon energies were 37% too low, largely as they leave out the ions beyond the cell.", "light": "Missed. All 16 energies were too low, by 0.45 eV on average (17%; DD-r²SCAN's missed by 12% and HISS's by 11%) and by up to 1.3 in ZnO, though changes over 0.2 eV within a host all had the right sign. Ten widths in GaN were within 11% on average, but their order was unreliable.", "cross_sections": "Missed badly. 30 of 44 got a value. The 16 that release under three times their relaxation energy were off by a median factor of 10, and by up to 10⁵. The other 14 were off by a median factor of about 6,000, and by up to 10¹⁰ or more, nearly all too low, as were all 7 at attractive centres.", "barriers": "Missed. The cross-sections' own had a value for only 11, which missed by 0.02 eV on average, or as much as their size. Of the 16 classical barriers on the curves, 8 were under 0.1 eV, and the rest were 0.12 to 2.3 eV. So a high barrier or a small cross-section here doesn't show that the real capture is slow."}, "known_error": "A random sample, of 69 levels of 25 defects, was repeated in HSE06 in a cell about twice as large, at one k-point. In gaps over 2 eV the levels moved by 0.3% of the gap on average, the relaxation energies by 1.5% of their mean and the barriers by 5% of theirs. In narrower gaps those were 1.3%, 7% and 27%, the last mostly in a few cases. Cross-sections typically moved under twofold, but at worst by over 10⁵ (in Ge). By the later, fuller set of those repeats, about one in nine distances between the minima, and one in seven Huang–Rhys factors, moved by 10% or more. Searching 26 crossings in all coordinates changed their barriers by about 20% of their mean, and lowered 5 by over 0.1 eV. In a small cell, VASP's HSE06 repeated 172 sums of the two relaxation energies to 0.3% of their mean in the wider gaps, and to 0.5% in the narrower. In one more it ended in another electronic state, and was 55% higher. A barrier that rests on an extended curve is rough. Searching 61 defects again, with three times the random moves, found a lower state at 7 of their 183 stable charges (4%).", "definitions": "Q is the mass-weighted distance along the straight line from the higher charge's minimum (x = 0) to the lower's (x = 1). A charge's relaxation energy is its energy at the other's structure above its own minimum. Its phonon energy is from the cell's curvature along Q about that minimum, and its Huang–Rhys factor counts the phonons in its relaxation. A barrier on the curves is the least classical energy at which the two states meet, with the carrier at its band's edge. Tunnelling or a crossing off the line can make a real activation energy far lower, and a repulsive centre's field adds to it. Marcus's is (released − λ)²/4λ, for the mean relaxation energy λ, where the two are within twofold. A capture is inverted if it releases more than the final charge's relaxation energy. Light's energies are vertical ones, between the level and that band's edge. They're given where they lie in the gap and both charges keep the carrier on the defect, and don't show that it glows. A width is at half height, for a Gaussian. It takes one vibration along the line for all those in the cell, and so is narrower than they would give wherever soft and stiff ones both take part. A cross-section is for direct capture by many phonons alone, into one final structure, and is the coefficient over √(3kT/m), with the density-of-states mass. It leaves out capture through excited or hydrogen-like states, other vibrations, Auger capture and light, so a real one can be far larger. The carrier is taken to be in its band, though many oxides trap holes by themselves. A host's atom between the sites, with an empty site beside it, has sometimes just swung aside by about 1 Å, with its bonds whole. A small v is a vacancy.", "notes_with_values_in_HSE06_unless_they_name_another_method": ["Some of these results are doubtful; see the notes after them."], "band_gap_eV": {"HSE06": 3.14, "DD-r²SCAN": 3.5, "HISS": 3.68, "r²SCAN": 2.61}, "level_above_valence_band_eV": {"HSE06": 1.9, "DD-r²SCAN": 2.1, "HISS": 2.3, "r²SCAN": 1.54}, "distance_between_the_minima_u½Å": {"HSE06": 2.18, "DD-r²SCAN": 2.26, "HISS": 2.32, "r²SCAN": 2.19}, "longest_move_of_an_atom_Å": {"HSE06": 0.39, "DD-r²SCAN": 0.41, "HISS": 0.41, "r²SCAN": 0.41}, "part_of_each_relaxation_energy_from_ions_beyond_the_cell_eV": 0.09, "states": [{"charge": 1, "net_spin_μB": 1, "structure_in_HSE06": "One F lies between the sites, with 2 Si at 1.75 to 1.78 Å and 1 F at 2.05 Å. One F lies between the sites, with 2 Si at 1.66 to 1.90 Å and 1 F at 2.05 Å. One C lies 0.78 Å from a 4-fold site of C, with 1 C at 1.42 Å and 2 Si at 1.69 to 1.78 Å. A 4-fold site of C is empty, 1.05 Å from the F, 1.00 Å from the F and 3.49 Å from the C. Of the host's other atoms, these have drawn apart: Si–C from 1.89 to 3.01 Å.", "relaxation_energy_eV": {"HSE06": 0.95, "DD-r²SCAN": 1.01, "HISS": 1.12, "r²SCAN": 0.91}, "phonon_energy_meV": {"HSE06": 40, "DD-r²SCAN": 40, "HISS": 42, "r²SCAN": 39}, "Huang_Rhys_factor": {"HSE06": 22.0, "DD-r²SCAN": 24.0, "HISS": 25.0, "r²SCAN": 22.0}}, {"charge": 0, "net_spin_μB": 0, "structure_in_HSE06": "One F lies between the sites, with 2 Si at 1.75 to 1.77 Å and 1 F at 2.05 Å. One F lies 0.99 Å from a 4-fold site of C, with 2 Si at 1.64 to 1.97 Å and 1 F at 2.05 Å. One C lies 0.94 Å from a 4-fold site of C, with 1 C at 1.50 Å and 4 Si at 1.71 to 2.17 Å. Of the host's other atoms, these have drawn apart: Si–C from 1.89 to 2.95 Å.", "relaxation_energy_eV": {"HSE06": 0.92, "DD-r²SCAN": 0.99, "HISS": 1.06, "r²SCAN": 0.86}, "phonon_energy_meV": {"HSE06": 57, "DD-r²SCAN": 58, "HISS": 60, "r²SCAN": 55}, "Huang_Rhys_factor": {"HSE06": 15.0, "DD-r²SCAN": 16.0, "HISS": 17.0, "r²SCAN": 15.0}}], "electron_capture": {"reaction": "F_i–F_i(+1) + e⁻ → F_i–F_i(0)", "centre": "attractive", "energy_released_eV": {"HSE06": 1.24, "DD-r²SCAN": 1.4, "HISS": 1.38, "r²SCAN": 1.07}, "barrier_on_the_curves_eV": {"HSE06": 0.07, "HISS": 0.07, "r²SCAN": 0.03}, "Marcus's_barrier_eV": {"HSE06": 0.02, "DD-r²SCAN": 0.04, "HISS": 0.02, "r²SCAN": 0.01}, "emitted_light_eV": {"HSE06": 0.32, "DD-r²SCAN": 0.41, "HISS": 0.32, "r²SCAN": 0.2}, "absorbed_light_that_frees_the_carrier_eV": {"HSE06": 2.19, "DD-r²SCAN": 2.41, "HISS": 2.5, "r²SCAN": 1.97}, "doubts_on_the_cross_section": "A value over 1.2e-13 cm² passes what s-wave scattering allows at 300 K, so it only shows that the capture is very fast.", "direct_multiphonon_cross_section_at_300_K_cm²": {"HSE06": 6.9e-14, "DD-r²SCAN": 2.9e-14, "HISS": 7.7e-14, "r²SCAN": 1.6e-13}, "its_range_among_the_hybrids_in_decades": 0.4, "in_HSE06": {"coupling_eV_per_u½Å": 0.061, "coupling_taken_at": "F_i–F_i(0)", "Sommerfeld_factor_at_300_K": 9.5, "coefficient_at_300_K_cm³_per_s": 1.4e-06, "cross_section_cm²": {"150 K": 1.1e-13, "450 K": 5.8e-14}, "its_activation_energy_near_300_K_eV": -0.01}}, "hole_capture": {"reaction": "F_i–F_i(0) + h⁺ → F_i–F_i(+1)", "centre": "neutral", "energy_released_eV": {"HSE06": 1.9, "DD-r²SCAN": 2.1, "HISS": 2.3, "r²SCAN": 1.54}, "barrier_rests_on_an_extended_curve_in": "r²SCAN", "barrier_on_the_curves_eV": {"r²SCAN": "0.2 to 0.3, by where the extension begins"}, "Marcus's_barrier_eV": {"HSE06": 0.25, "DD-r²SCAN": 0.3, "HISS": 0.34, "r²SCAN": 0.12}, "emitted_light_eV": {"HSE06": 0.95, "DD-r²SCAN": 1.09, "HISS": 1.18, "r²SCAN": 0.63}, "its_width_at_0_K_eV": {"HSE06": 0.44, "DD-r²SCAN": 0.45, "HISS": 0.47, "r²SCAN": 0.43}, "absorbed_light_that_frees_the_carrier_eV": {"HSE06": 2.82, "DD-r²SCAN": 3.09, "HISS": 3.36, "r²SCAN": 2.41}, "doubts_on_the_cross_section": "With the coupling at F_i–F_i(0) instead, HSE06 gives 1.7e-19 cm².", "direct_multiphonon_cross_section_at_300_K_cm²": {"HSE06": 3.7e-18, "DD-r²SCAN": 4e-19, "HISS": 1.8e-19}, "its_range_among_the_hybrids_in_decades": 1.3, "in_HSE06": {"coupling_eV_per_u½Å": 0.034, "coupling_taken_at": "F_i–F_i(+1)", "Sommerfeld_factor_at_300_K": 1.0, "coefficient_at_300_K_cm³_per_s": 3.4e-11, "cross_section_cm²": {"150 K": 3.6e-18, "450 K": 5.3e-18}, "its_activation_energy_near_300_K_eV": 0.01}}, "agreement_between_methods": {"the_level_lies": {"in the gap's upper half": "HSE06, DD-r²SCAN, HISS and r²SCAN"}, "the_lower_barrier_on_the_curves_is": {"the electron's": "HSE06, DD-r²SCAN and HISS"}, "the_electron's_capture_is": {"inverted": "HSE06, DD-r²SCAN, HISS and r²SCAN"}, "the_hole's_capture_is": {"inverted": "HSE06, DD-r²SCAN, HISS and r²SCAN"}, "range_of_λ_among_the_hybrids_as_percent_of_its_mean": 15}, "atoms_in_HSE06": {"orbital_that_takes_the_carrier": "By Löwdin's projections at x = 0.5 and one k-point, which can make like atoms differ, it has 47% on C1 (mostly p) and 9% on C2 (mostly p), and 5% on the half of the atoms that is furthest from the defect.", "bonds_and_near_distances_that_change_most_Å_from_+1_to_0": ["Si7–C1 2.658 → 2.052", "C1–Si6 2.418 → 2.165", "Si7–C5 1.915 → 2.122", "C1–C2 1.416 → 1.502", "Si5–F2 1.904 → 1.966", "C4–Si8 1.879 → 1.835"], "columns": "atom | place at x = 0, in Å from the defect's middle | move to x = 1, in Å | moments at x = 0 and 1, in μB | Bader charges likewise", "nearest_atoms": ["C1 | 1.63 -2.06 0.40 | -0.19 -0.12 0.32 | 0.41 0.00 | -1.66 -2.10", "F1 | -1.28 0.27 -0.72 | -0.01 -0.01 0.00 | 0.00 0.00 | -0.96 -0.96", "F2 | 0.16 1.15 0.44 | 0.00 0.02 -0.04 | 0.00 0.00 | -0.96 -0.95", "C2 | 0.49 -1.67 -0.34 | 0.02 0.00 0.01 | 0.10 0.00 | -1.96 -2.14", "Si1 | -0.41 2.69 0.67 | 0.00 0.00 -0.01 | 0.00 0.00 | 2.96 2.97", "Si2 | 2.92 -3.12 0.67 | -0.02 0.04 0.01 | 0.06 0.00 | 2.90 2.88", "Si3 | -2.33 -0.40 0.51 | -0.01 -0.01 0.01 | 0.00 0.00 | 2.93 2.93", "Si4 | -0.62 0.60 -2.34 | 0.01 -0.01 0.01 | 0.00 0.00 | 2.94 2.94", "Si5 | 1.31 -0.34 0.68 | 0.01 -0.05 0.01 | 0.04 0.00 | 2.94 2.92", "Si6 | -0.65 -2.87 0.48 | 0.04 0.02 0.02 | 0.05 0.00 | 2.88 2.90", "C3 | -2.23 -2.09 -0.15 | -0.01 -0.01 0.01 | 0.02 0.00 | -2.88 -2.89", "Si7 | 1.09 -2.05 3.00 | 0.01 -0.03 -0.26 | 0.03 0.00 | 2.84 2.83", "C4 | -0.50 -2.89 2.38 | -0.09 -0.02 0.02 | 0.01 0.00 | -2.84 -2.85", "Si8 | -2.04 -2.02 3.02 | -0.03 -0.01 0.02 | 0.00 0.00 | 2.84 2.86", "C5 | 1.04 -2.04 4.91 | 0.00 0.00 -0.05 | 0.00 0.00 | -2.84 -2.78"]}, "curves_in_HSE06": {"columns": "x | Q in u½Å | the cell's energy in eV above its own minimum, of F_i–F_i(+1) | of F_i–F_i(0). Brackets mark a point that the curve leaves out, as one charge's electrons are changing their state there or before it, and a dash one that wasn't obtained.", "points": ["-1.42 | -3.09 | 2.638 | (3.987)", "-1.11 | -2.41 | 1.445 | 2.817", "-0.78 | -1.70 | 0.645 | 1.977", "-0.40 | -0.88 | 0.156 | 1.336", "0.00 | 0.00 | 0.000 | 0.835", "0.25 | 0.54 | 0.054 | 0.557", "0.50 | 1.09 | 0.213 | 0.298", "0.75 | 1.63 | 0.480 | 0.091", "1.00 | 2.18 | 0.861 | 0.000", "1.33 | 2.89 | 1.607 | 0.253", "1.49 | 3.23 | 2.157 | 0.641", "1.67 | 3.64 | (3.095) | 1.459", "1.84 | 4.00 | – | 2.671"]}, "host_crystal": {"primitive_cell_Å": ["3.0779 0.0000 0.0000", "-1.5390 2.6655 0.0000", "0.0000 0.0000 10.0772"], "supercell_matrix": [[0, 4, 0], [2, -1, -1], [-5, -2, 0]], "nearest_image_Å": 12.3, "means_over_directions_in_r²SCAN": {"optical_permittivity": 6.64, "static_permittivity": 10.0, "mean_longitudinal_optical_phonon_meV": 121}, "masses_of_one_band_and_valley_in_HSE06": {"electron": {"density_of_states": 0.35, "harmonic_mean": 0.34}, "hole": {"density_of_states": 1.6, "harmonic_mean": 0.68}}}, "notes_on_the_results": {"notes_with_values_in_HSE06_unless_they_name_another_method": ["F_i–F_i(+1) is never the lowest charge (a negative U), by at least 0.61 eV: +2 and 0 are equal at 0.79 eV from the valence band's edge.", "This F_i–F_i(0) lies 1.72 eV above the lowest that was found at that charge, and so is metastable. The level between the two charges' lowest states is at 0.18 eV from the valence band's edge.", "In F_i–F_i(0) the pair has rearranged."]}, "run_times": ["HSE06 relaxation and search for lower electronic states in our DFT code, 4 runs (162 atoms): 25 to 34 s each on one H100.", "HSE06 in our DFT code: both charges' relaxations, the points of both curves, and the searches for lower electronic states (162 atoms): 235 s on one H100.", "HSE06 relaxation of the perfect supercell, and band edges in the primitive cell, in our DFT code (160 atoms): 17 s on one H200.", "HSE06 electron–phonon couplings with the band edges in our DFT code (162 atoms): 139 s on one H100.", "DD-r²SCAN in our DFT code: both charges' relaxations, the points of both curves, and the searches for lower electronic states (162 atoms): 344 s on one H100.", "DD-r²SCAN relaxation of the perfect supercell, and band edges in the primitive cell, in our DFT code (160 atoms): 17 s on one H200.", "HISS in our DFT code: both charges' relaxations, the points of both curves, and the searches for lower electronic states (162 atoms): 265 s on one H100.", "HISS relaxation of the perfect supercell, and band edges in the primitive cell, in our DFT code (160 atoms): 24 s on one H200.", "r²SCAN in our DFT code: both charges' relaxations, the points of both curves, and the searches for lower electronic states (162 atoms): 1,333 s on 32 vCPUs (AMD EPYC 9755).", "r²SCAN relaxation of the perfect supercell, and band edges in the primitive cell, in our DFT code (160 atoms): 28 s on 32 vCPUs (AMD EPYC)."]}